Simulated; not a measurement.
{"formula": "VMo5B4", "space_group": "P4/m", "property": "plasma frequency and Fermi velocity", "method": {"name": "r²SCAN", "program": "The DFT code and BoltzTraP2 26.3.1", "known_error": "In our tests on 28 metals, its plasma frequencies missed the measured ones by 13% in the median and were mostly too high, most of all in the magnets Fe and FeSn, at 1.7 and 2.6 times the measured."}, "notes": ["BoltzTraP2 interpolated the bands from 651 irreducible k-points. The sums over the Fermi surface are at 300 K, without spin–orbit coupling. The plasma frequency is Drude's, unscreened. All electrons are taken to have one mean free path λ, which isn't calculated. Correlations that make electrons heavier are left out."], "values": {"plasma_frequency_eV": 4.95, "rms_fermi_velocity_1e5_m_per_s": 4.82, "resistivity_times_mean_free_path_1e-16_ohm_m2": 10.7, "lowest_plasma_frequency_eV": 3.69, "highest_plasma_frequency_eV": 5.47, "resistivity_times_mean_free_path_along_best_axis_1e-16_ohm_m2": 8.96, "resistivity_times_mean_free_path_along_worst_axis_1e-16_ohm_m2": 17.4}, "structure": {"cell": {"a": 5.945, "c": 3.133}, "sites": [["V", "1a", 0, 0, 0], ["Mo", "1c", 0.5, 0.5, 0], ["Mo", "4k", 0.1717, 0.3199, 0.5], ["B", "4j", 0.112, 0.6138, 0]], "relaxed_in": "r²SCAN", "starting_structure": "a calculated one, made by putting other elements into a structure from the Materials Project or the Crystallography Open Database and relaxing it with the learned potential PET-OMat"}, "ground_state": {"method": "r²SCAN", "program": "dft", "energy_above_hull_meV_per_atom": 13, "magnetic_order": "none"}, "notes_on_the_results": {"notes": ["The plasma frequency is 5.47 eV in the ab plane and 3.69 along c, with a root mean square of 4.95. On their own k-mesh, these sums have 0.45 states per eV and atom at the Fermi level.", "The resistivity times λ is 8.96 × 10⁻¹⁶ Ω m² in the ab plane and 17.4 along c, with a harmonic mean of 10.7."]}, "run_times": {"this_property": ["r²SCAN single point with band energies (10 atoms, 400 k-points, bands at 100 k-points): 15 s on 4 vCPUs (AMD EPYC).", "r²SCAN single point with band energies, 4 runs (10 atoms, 400 k-points): from 8 s (bands at 256 k-points) to 8 s (bands at 320 k-points) on 16 vCPUs (AMD EPYC), summing to 32 s.", "BoltzTraP2, band interpolation and Boltzmann transport, 3 runs (10 atoms, 8 bands): from 5 s (256 irreducible k-points) to 10 s (651 irreducible k-points) on 4 vCPUs (AMD EPYC), summing to 21 s.", "Together these used 11 vCPU-minutes."]}}